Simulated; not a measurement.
{"formula": "CuSO4·5H2O", "space_group": "P-1", "property": "relaxed structure and ground state", "method": {"name": "r²SCAN+D3", "program": "dft", "in_general": "The crystal is relaxed with density functional theory in a plane-wave PAW code, using r²SCAN+D3, with spin. That is r²SCAN, a meta-GGA functional, with the D3(BJ) correction for dispersion forces. DFT starts from a learned potential's guess (PET-MAD or PET-OMat) where that lies near the starting structure, and from the starting structure too where the guess goes far. A few collinear magnetic orders are tried wherever a moment survives, and the relaxation keeps the starting symmetry unless such an order lowers it. All this is at 0 K, for perfectly ordered crystals, without zero-point energy, spin–orbit coupling or a Hubbard U. D3 adds an attraction between pairs of atoms, whose strength goes by their elements and their numbers of neighbours. It is used with Becke–Johnson damping and without its three-body term. D4 has one, but its pair terms differ too, since they depend on charges and have other fitted numbers. In the binding between layers, chains or molecules, that difference outweighed the triples in about half of 38 crystals that we compared. For some elements the pairs' strength can change abruptly with the number of neighbours, which put steps of up to 75 meV per atom in the energies of their measured crystals as we scaled the cells. Such steps turned up with Cr, Mn, Fe, Co, Ni, Ge, Mo, Tc, Ru, Pd, In, Sn, W, Re, Tl and Pb, though seldom with some of them."}, "values": {"volume_Å3_per_atom": 8.31, "density_g_per_cm3": 2.37, "formation_energy_eV_per_atom": -1.13, "band_gap_eV": 1.6, "least_direct_gap_eV": 1.63, "magnetic_order": "ferromagnetic", "net_spin_moment_μB_per_formula_unit": 1.0, "largest_atomic_spin_moment_μB": 0.77}, "structure": {"cell": {"a": 5.947, "b": 6.004, "c": 10.523, "alpha": 77.33, "beta": 82.45, "gamma": 72.73}, "sites": [["Cu", "1a", 0, 0, 0], ["Cu", "1g", 0, 0.5, 0.5], ["H", "2i", 0.0758, 0.1934, 0.7051], ["H", "2i", 0.1227, 0.3083, 0.0944], ["H", "2i", 0.159, 0.6376, 0.883], ["H", "2i", 0.2261, 0.7869, 0.5127], ["H", "2i", 0.2407, 0.605, 0.6477], ["H", "2i", 0.302, 0.9004, 0.3065], ["H", "2i", 0.3267, 0.171, 0.6254], ["H", "2i", 0.3357, 0.0961, 0.373], ["H", "2i", 0.3374, 0.1839, 0.8733], ["H", "2i", 0.4257, 0.8962, 0.8892], ["S", "2i", 0.3823, 0.509, 0.2161], ["O", "2i", 0.0162, 0.7326, 0.9249], ["O", "2i", 0.1375, 0.6927, 0.5776], ["O", "2i", 0.1549, 0.2064, 0.6178], ["O", "2i", 0.2125, 0.7473, 0.1876], ["O", "2i", 0.2899, 0.0359, 0.8965], ["O", "2i", 0.3386, 0.3935, 0.3524], ["O", "2i", 0.367, 0.3596, 0.1245], ["O", "2i", 0.3726, 0.9235, 0.3794], ["O", "2i", 0.3735, 0.4612, 0.8001]], "relaxed_in": "r²SCAN+D3", "starting_structure": "a calculated one from the Materials Project", "before_relaxation": {"space_group": "P-1", "cell": {"a": 5.971, "b": 6.057, "c": 10.837, "alpha": 77.61, "beta": 82.36, "gamma": 72.98}, "sites": [["Cu", "1a", 0, 0, 0], ["Cu", "1g", 0, 0.5, 0.5], ["H", "2i", 0.0646, 0.2029, 0.7028], ["H", "2i", 0.1204, 0.3038, 0.0991], ["H", "2i", 0.1644, 0.6391, 0.8808], ["H", "2i", 0.2358, 0.7827, 0.5094], ["H", "2i", 0.2543, 0.6005, 0.6419], ["H", "2i", 0.3062, 0.9056, 0.3048], ["H", "2i", 0.3226, 0.1673, 0.6273], ["H", "2i", 0.3368, 0.1042, 0.3695], ["H", "2i", 0.3431, 0.1832, 0.8766], ["H", "2i", 0.4307, 0.8949, 0.8927], ["S", "2i", 0.3771, 0.5081, 0.215], ["O", "2i", 0.0192, 0.7419, 0.9169], ["O", "2i", 0.1484, 0.6884, 0.5745], ["O", "2i", 0.1497, 0.2063, 0.6179], ["O", "2i", 0.2046, 0.7436, 0.1898], ["O", "2i", 0.2965, 0.0344, 0.9039], ["O", "2i", 0.3361, 0.3913, 0.3482], ["O", "2i", 0.3619, 0.3593, 0.1246], ["O", "2i", 0.3739, 0.93, 0.3772], ["O", "2i", 0.3785, 0.4588, 0.8023]]}}, "measured": ["Measured at an unlisted temperature: a = 5.986 Å, b = 6.141 Å, c = 10.736 Å, α = 77.33°, β = 82.27° and γ = 72.57° (Bacon and Titterton, Zeitschrift für Kristallographie, 1975; COD 9008253). The relaxed volume is 4.7% smaller. In the measured cell, the relaxed fractional coordinates put every atom within 0.12 Å of its measured place."], "notes_on_the_results": {"notes": ["Relaxed CuSO₄·5H₂O: space group P-1, 42 atoms in the primitive cell, 8.31 Å³ per atom, 2.37 g/cm³", "Neighbours: Cu1 and Cu2 have 6 O (4 at 1.91 to 1.97 and 2 at 2.39 to 2.45 Å) [CuO₆ octahedron, uneven bonds, angles 85 to 95°]. H1, H5, H6 and H8 have 1 O at 0.97 to 0.98 Å, and face 1 O at 1.76 to 1.91 Å (O–H···O 148 to 167°). H2, H3, H4, H7, H9 and H10 have 1 O at 0.98 to 0.99 Å, and face 1 O at 1.65 to 1.74 Å (O–H···O 165 to 176°). S has 4 O (3 at 1.48 and 1 at 1.50 Å). O1, O2, O3 and O5 have 2 H at 0.97 to 0.99 Å (108 to 111° apart) and 1 Cu at 1.91 to 1.97 Å. O4 and O6 have 1 S at 1.48 Å and 1 Cu at 2.39 to 2.45 Å (S–O–Cu 129 to 137°). O7 and O9 have 1 S at 1.48 to 1.50 Å. O8 has 2 H at 0.97 and 0.98 Å (106° apart).", "The strongest bonds, judged by their lengths, form chains and separate H₂O groups, and the shortest contact between those is H–O at 1.65 Å. That joins two of one kind of part, and not parts of different kinds. Between atoms other than H it is O–O at 2.64 Å.", "DFT ends in this structure both from the starting structure and from a learned potential's guess.", "Formation energy: −1.130 eV per atom, from fcc Cu (space group Fm-3m), H₂ molecules, orthorhombic S₈ (space group Fddd) and O₂ molecules.", "Magnetism: undecided, since the lowest states are too close to rank with confidence. One has opposed spins and no net moment, and the results here are for another, which is ferromagnetic, with a net moment of 1.00 μB per formula unit (μ₀M = 0.067 T). The moments within atomic spheres, whose radii are about 0.4 of each atom's shortest bond and so grow with it, are Cu1 0.77, Cu2 0.74 μB.", "No state is clearly lower than this one, of those found from 13 collinear starts. On the structure relaxed from parallel spins, rougher runs with fewer k-points give the states these energies in meV per Cu, by the share of pairs that are opposed: none of Cu1–Cu2 at 5.46 Å, all of Cu1–Cu1 at 5.95 Å and all at 6.00 Å, −0.3; half of Cu1–Cu2 at 5.46 Å, all of Cu1–Cu1 at 5.95 Å and all at 6.00 Å, −0.3; none of Cu1–Cu2 at 5.46 Å, none of Cu1–Cu1 at 5.95 Å and all at 6.00 Å, −0.3; all of Cu1–Cu2 at 5.46 Å, all of Cu1–Cu1 at 5.95 Å and all at 6.00 Å, −0.3; parallel, 0. With the full k-points, and relaxed only where that promised a gain, the best other state lies 0.3 meV per Cu lower. That is within these runs' error, and here parallel spins are shown. In the rougher runs, an opposed order at +0.1 meV per Cu has a gap in r²SCAN+D3 that is 0.05 eV wider than parallel spins'. The list leaves out further states, from −0.2 up.", "Band gap (r²SCAN+D3): 1.60 eV, indirect, from the zone-boundary point k = (0, 0.5, 0.5) to the zone-boundary point k = (0.5, 0, 0). Both edges belong to the minority spin. The least direct gap within one spin is 1.63 eV, at the zone-boundary point k = (0, 0.5, 0.5). Here k is in the reciprocal axes of the conventional cell."]}, "run_times": {"this_calculation": ["The learned potential PET-MAD, first guess at the structure, which DFT may not use (42 atoms): 33 s on 4 vCPUs (AMD EPYC).", "r²SCAN+D3 single point, 21 runs: from 5 s (42 atoms, 24 k-points, light settings) to 22 s (84 atoms, 12 k-points, spin-polarised, light settings) on 16 vCPUs, summing to 3.3 min.", "r²SCAN+D3 relaxation, 5 runs (spin-polarised): from 11 s (42 atoms, 18 k-points, 7 steps) to 1.8 min (42 atoms, 120 k-points, 2 steps) on 16 vCPUs (AMD EPYC), summing to 3.7 min.", "r²SCAN+D3 single point with band energies, 3 runs (42 atoms, 120 k-points, spin-polarised): from 17 s (bands at 15 k-points) to 34 s (bands at 135 k-points) on 16 vCPUs (AMD EPYC), summing to 76 s.", "s-dftd3, D3 dispersion energies at several volumes (42 atoms): 1 s on 4 vCPUs (AMD EPYC).", "Together these used 2.2 vCPU-hours."]}}